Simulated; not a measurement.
{"material": "amorphous Si₆₂Zr₂₁Ca₁₂Zn₅ oxide", "family": "silicate glasses and oxynitrides", "design": {"base": "Si", "second": "Zn", "second_percent": 5, "third": "Ca", "third_percent": 12, "fourth": "Zr", "fourth_percent": 21, "nitrogen": 0}, "nominal_atomic_percent": {"Ca": 4.24, "O": 64.66, "Si": 21.91, "Zn": 1.77, "Zr": 7.42}, "method": "One cell of this glass, which learned potentials quenched from the melt and DFT then relaxed. One cell's values scatter about the glass's. Springs kept the hot anions from pairing. So fast a quench leaves more disorder than a real glass has, and the composition may really crystallise or unmix. VASP then calculated the cells in r²SCAN+rVV10 at one k-point, without spin. A cell counts as relaxed if no force is over 0.15 eV/Å. A learned potential proposes how the ions follow a strain or a field, and directions in which it slides are pinned. That can leave one cell's modulus a fifth too high. The moduli are Voigt's averages, an upper bound. Neighbours are counted within 1.32 times the cation's usual distance to its three nearest anions, and their means are over the cations. The mean bond length averages each kind of bond's median. The formation energy is from the elements' crystals and molecules, whose runs had their own cutoff and k-meshes, with no correction. The electrons' responses are plain r²SCAN's. The spectrum is of independent electrons on a finer mesh, with the empty bands raised by HSE06's shift. Tauc's line is fitted where α is 30,000 to 200,000 per cm, and no gap is given where it ends well below the cells' lowest transitions. The index is at 633 nm, from ε∞ in a finite field, with that spectrum's dispersion.", "check_against_measurements": {"summary": "Against measurements on dense films and bulk glasses of oxides and oxynitrides, this method's mean error, and its root-mean-square error in a change, were: density 1% low and 5% (45 cases); Young's modulus 18% low and 21% (29 cases); index 1% high and 3% (34 cases); dielectric constant κ 3% low and 37% (76 cases); Tauc gap 13% low and 23% (31 cases, and 1 with no value). Over amorphous materials of all sorts, they were 1% high and 2% for 50 bond lengths, and 1% high and 13% for 53 coordination numbers. No formation energy or thermal conductivity was compared.", "properties": {"density": {"bar": "met", "least_change_taken_as_resolved": "12%"}, "Young's modulus": {"bar": "missed, with an error in a change of 21% (23% among films), against a bar of 11% and 64% for predicting no change", "least_change_taken_as_resolved": "26%"}, "refractive index": {"bar": "missed, with an error in a change of 4.1% among films, against a bar of 3.5% and 19% for predicting no change", "least_change_taken_as_resolved": "7%"}, "dielectric constant κ": {"bar": "missed, with an error in a change of 37% (45% among films), against a bar of 15% and 90% for predicting no change", "least_change_taken_as_resolved": "45%"}, "Tauc gap": {"bar": "missed, with an error in a change of 23%, against a bar of 9% and 39% for predicting no change", "least_change_taken_as_resolved": "26%"}, "mean bond length": {"bar": "missed, with an error in a change of 2.7% among films, against a bar of 2% and 22% for predicting no change", "least_change_taken_as_resolved": "4%"}, "mean coordination number": {"bar": "missed, with an error in a change of 13% (15% among films), against a bar of 10% and 69% for predicting no change", "least_change_taken_as_resolved": "17%"}}}, "atoms_in_the_cell": {"Ca": 5, "O": 64, "Si": 22, "Zn": 1, "Zr": 7}, "density_g_per_cm3": 3.179, "youngs_modulus_gpa": 79.947, "mean_coordination": 4.543, "mean_bond_length_angstrom": 1.869, "formation_energy_ev_per_atom": -3.138, "static_dielectric_constant": 8.101, "refractive_index": 1.685, "tauc_gap_ev": 6.036, "bulk_modulus_gpa": 48.197, "shear_modulus_gpa": 32.67, "electronic_dielectric_constant": 2.789, "hse06_gap_between_levels_at_gamma_ev": 5.232, "failures": [], "structure_from_the_learned_potential": {"cubic_cell_side_angstrom": 11.045, "positions_angstrom": {"Ca": [[6.389, 5.393, 8.477], [0.068, 0.703, 7.556], [6.695, 2.348, 3.246], [7.885, 5.293, 5.512], [2.447, 10.886, 2.862]], "O": [[5.448, 0.299, 10.401], [10.733, 9.893, 8.846], [0.552, 4.018, 5.146], [10.212, 8.267, 3.256], [0.301, 1.477, 9.647], [6.019, 9.446, 3.205], [5.459, 3.062, 1.329], [2.633, 0.404, 4.921], [9.856, 7.435, 9.469], [3.628, 4.922, 4.48], [7.216, 9.089, 5.602], [9.435, 2.14, 8.174], [1.452, 5.381, 3.104], [10.14, 9.471, 0.88], [8.223, 6.969, 0.496], [1.75, 10.061, 10.796], [4.112, 2.925, 6.156], [3.994, 7.898, 4.523], [10.035, 10.753, 5.445], [8.65, 2.021, 5.747], [0.045, 3.309, 2.596], [3.958, 6.003, 2.181], [10.835, 4.322, 7.667], [6.117, 3.912, 4.724], [7.249, 0.828, 1.529], [7.286, 6.925, 7.035], [7.073, 1.143, 7.766], [8.557, 0.285, 10.216], [3.784, 9.573, 1.397], [2.913, 7.611, 10.913], [3.495, 4.538, 11.04], [0.657, 0.761, 1.791], [9.632, 1.387, 3.427], [1.278, 3.829, 10.027], [3.135, 3.376, 2.51], [5.238, 10.976, 5.283], [7.668, 4.075, 1.872], [5.748, 7.451, 1.166], [9.675, 1.854, 0.831], [1.502, 8.677, 4.988], [6.97, 6.513, 3.692], [6.967, 9.39, 0.015], [7.557, 3.843, 7.304], [3.511, 2.979, 8.815], [4.002, 5.985, 8.868], [3.636, 0.786, 7.374], [9.623, 4.984, 10.429], [1.583, 2.42, 7.005], [9.77, 5.324, 3.795], [7.576, 0.222, 4.273], [8.334, 9.168, 8.115], [10.286, 8.067, 6.881], [7.508, 2.681, 10.686], [5.944, 9.352, 7.883], [3.446, 9.519, 6.528], [4.4, 1.019, 2.225], [2.319, 4.764, 7.107], [4.842, 5.376, 6.612], [6.18, 4.952, 10.723], [1.422, 8.663, 1.896], [2.74, 7.144, 6.765], [6.123, 7.259, 9.768], [10.701, 6.893, 0.96], [3.075, 2.085, 0.199]], "Si": [[9.658, 6.537, 10.803], [3.733, 11.001, 5.965], [9.012, 0.791, 4.776], [2.786, 3.354, 10.234], [0.995, 3.961, 6.693], [9.874, 8.617, 8.369], [6.865, 7.785, 0.021], [6.731, 3.788, 0.582], [2.487, 8.93, 0.63], [3.976, 2.422, 1.503], [3.019, 4.935, 2.979], [6.445, 10.135, 4.626], [10.853, 8.333, 1.746], [2.946, 8.281, 5.667], [3.224, 2.337, 7.369], [7.099, 8.499, 7.151], [10.596, 1.839, 2.203], [4.734, 4.226, 5.432], [3.456, 5.865, 7.393], [8.183, 1.352, 0.313], [0.141, 4.553, 3.649], [8.08, 2.334, 7.31]], "Zn": [[8.332, 5.744, 2.517]], "Zr": [[6.808, 10.714, 9.103], [5.335, 7.364, 3.151], [4.392, 6.27, 10.866], [10.645, 8.828, 5.094], [11.022, 10.934, 10.777], [10.501, 3.416, 9.444], [5.586, 10.588, 1.139]]}}, "structure_relaxed_by_dft": {"cubic_cell_side_angstrom": 10.998, "positions_angstrom": {"Ca": [[6.355, 5.367, 8.452], [0.166, 0.621, 7.511], [6.68, 2.34, 3.258], [7.917, 5.245, 5.518], [2.423, 10.801, 2.92]], "O": [[5.396, 0.28, 10.374], [10.717, 9.811, 8.827], [0.571, 3.936, 5.083], [10.099, 8.206, 3.226], [0.313, 1.45, 9.596], [6.019, 9.391, 3.19], [5.433, 3.037, 1.336], [2.659, 0.449, 4.944], [9.796, 7.36, 9.436], [3.708, 4.987, 4.411], [7.268, 9.033, 5.57], [9.44, 2.05, 8.063], [1.45, 5.398, 3.112], [10.073, 9.405, 0.856], [8.191, 6.915, 0.527], [1.77, 10.048, 10.78], [4.095, 2.935, 6.089], [3.916, 7.981, 4.464], [9.986, 10.74, 5.445], [8.546, 2.071, 5.674], [0.044, 3.343, 2.515], [3.915, 6.014, 2.119], [10.759, 4.3, 7.586], [6.152, 3.901, 4.738], [7.219, 0.817, 1.524], [7.279, 6.871, 7.006], [7.025, 1.128, 7.712], [8.506, 0.286, 10.137], [3.768, 9.488, 1.455], [2.861, 7.583, 10.854], [3.464, 4.527, 0.007], [0.666, 0.75, 1.812], [9.6, 1.433, 3.413], [1.265, 3.808, 9.915], [3.113, 3.372, 2.513], [5.246, 10.874, 5.301], [7.644, 4.05, 1.881], [5.721, 7.451, 1.166], [9.642, 1.82, 0.809], [1.413, 8.723, 4.97], [6.918, 6.491, 3.706], [6.969, 9.36, 0.014], [7.555, 3.828, 7.342], [3.546, 3.009, 8.768], [3.951, 6.001, 8.823], [3.704, 0.807, 7.382], [9.551, 4.908, 10.387], [1.599, 2.397, 6.993], [9.73, 5.315, 3.797], [7.563, 0.212, 4.238], [8.3, 9.118, 8.102], [10.237, 7.996, 6.858], [7.468, 2.672, 10.633], [5.906, 9.292, 7.813], [3.364, 9.496, 6.558], [4.362, 0.997, 2.231], [2.305, 4.738, 7.047], [4.823, 5.379, 6.591], [6.141, 4.948, 10.699], [1.393, 8.61, 1.913], [2.676, 7.106, 6.667], [6.118, 7.244, 9.716], [10.667, 6.82, 0.96], [3.045, 2.079, 0.19]], "Si": [[9.613, 6.459, 10.767], [3.748, 10.954, 5.985], [8.976, 0.824, 4.751], [2.774, 3.351, 10.174], [0.988, 3.921, 6.64], [9.837, 8.552, 8.351], [6.854, 7.757, 0.028], [6.7, 3.774, 0.591], [2.469, 8.889, 0.656], [3.944, 2.403, 1.503], [3.009, 4.941, 2.946], [6.454, 10.068, 4.609], [10.783, 8.27, 1.736], [2.865, 8.3, 5.63], [3.247, 2.347, 7.331], [7.09, 8.443, 7.121], [10.564, 1.852, 2.18], [4.751, 4.241, 5.4], [3.416, 5.863, 7.344], [8.14, 1.337, 0.297], [0.145, 4.543, 3.618], [8.049, 2.309, 7.27]], "Zn": [[8.277, 5.747, 2.513]], "Zr": [[6.748, 10.655, 9.058], [5.277, 7.332, 3.146], [4.353, 6.266, 10.819], [10.496, 8.783, 5.068], [10.98, 10.88, 10.742], [10.438, 3.366, 9.356], [5.561, 10.516, 1.16]]}}, "run_times": ["melt and quench on the learned potential PET-MAD-S 1.6 (with VASP's single points, to correct its pressure), 6 runs (99 to 102 atoms): 3,198 to 3,706 s each on 4 vCPUs (Intel Xeon).", "r²SCAN+rVV10 relaxation in VASP, 6 runs (99 to 102 atoms): 695 to 1,819 s each on 16 vCPUs (AMD EPYC, Intel Xeon).", "r²SCAN response to a field in VASP, 4 runs (99 to 102 atoms): 1,129 to 2,164 s each on 16 vCPUs (AMD EPYC, Intel Xeon).", "r²SCAN+rVV10 force constants in VASP, 4 runs (99 to 102 atoms): 987 to 1,347 s each on 16 vCPUs (AMD EPYC, Intel Xeon).", "r²SCAN+rVV10 elastic constants in VASP, 6 runs (99 to 102 atoms): 1,744 to 3,118 s each on 16 vCPUs (AMD EPYC, Intel Xeon).", "HSE06 levels in VASP, 4 runs (99 to 102 atoms): 153 to 242 s each on 16 vCPUs (AMD EPYC, Intel Xeon).", "r²SCAN optical spectrum in VASP, 4 runs (99 to 102 atoms): 467 to 782 s each on 16 vCPUs (AMD EPYC, Intel Xeon).", "r²SCAN response to a field in VASP (again, by damped steps, as the Born charges had missed their sum rule) (102 atoms): 2,904 s on 16 vCPUs (AMD EPYC)."]}